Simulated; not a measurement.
{"formula": "Hf5MoFe4", "space_group": "P4/mmm", "property": "Bader charges", "method": {"name": "r²SCAN, with Bader's analysis of the density", "program": "our DFT code", "known_error": "In our tests on over 100 crystals, our DFT code's and VASP's mean charges of an element differed by 0.01 e in the median, and by about 0.3 e at most, in perchlorates, where our DFT code's match a calculation with all the electrons."}, "notes": ["Sites are numbered by element in the order of the structure's list, and are given only where an element's atoms differ by 0.05 e or more.", "A Bader charge is not an oxidation state: in a salt it's usually smaller, and in an alloy it also counts how the atoms share the space.", "Our own script averages the atoms' charges, and gives any maximum of the density on a bond between two like atoms of a non-metal or metalloid to those atoms.", "Electrons between the atoms, as in an electride, count as an atom's unless the density has a maximum there.", "The values leave out spin–orbit coupling.", "The remaining notes are on the crystal's structure and ground state.", "r²SCAN puts the magnetic metals Cr, Fe and Co too low in energy beside many of their compounds, so one that has been made can seem unstable, most of all where that element is among its competing phases.", "r²SCAN can give a metal moments that are too large, or that the real one lacks, and can choose the wrong order."], "caution": "The crystal's structure or ground state is in some doubt; see the notes after the results.", "values": {"mean_charges_e": {"Hf": 1.21, "Mo": -1.07, "Fe": -1.25}, "charges_of_unlike_sites_e": {"Hf1": 1.26, "Hf2": 1.25, "Hf3": 1.14}, "mean_basin_volumes_Å3": {"Hf": 14.2, "Mo": 20.8, "Fe": 17.2}}, "structure": {"cell": {"a": 3.179, "c": 15.899}, "sites": [["Hf", "1a", 0, 0, 0], ["Hf", "2g", 0, 0, 0.1948], ["Hf", "2g", 0, 0, 0.3906], ["Mo", "1d", 0.5, 0.5, 0.5], ["Fe", "2h", 0.5, 0.5, 0.0974], ["Fe", "2h", 0.5, 0.5, 0.2928]], "relaxed_in": "r²SCAN", "starting_structure": "a calculated one from the Alexandria database"}, "ground_state": {"method": "r²SCAN", "program": "our DFT code", "energy_above_hull_meV_per_atom": 101, "magnetic_order": "antiferromagnetic", "kind_of_order_is_decided_in_this_method": false}, "notes_on_the_results": {"notes": ["The remaining notes are on the crystal's structure and ground state.", "The magnetic order is undecided, since the lowest states are too close to rank with confidence."]}, "run_times": {"this_property": ["Our DFT code, r²SCAN single point with Bader charges (20 atoms, 288 k-points, spin-polarised): 75 s on 16 vCPUs (AMD EPYC)."]}}